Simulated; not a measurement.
{"formula": "BaH2", "space_group": "Pnma", "property": "relaxed structure and ground state", "method": {"name": "r²SCAN", "program": "ABINIT 10.8.3", "in_general": "The crystal is relaxed with density functional theory in ABINIT, a plane-wave PAW code, using r²SCAN, a meta-GGA functional, with spin. DFT starts from a learned potential's guess (PET-MAD or PET-OMat) where that lies near the starting structure, and from the starting structure too where the guess goes far. A few collinear magnetic orders are tried wherever a moment survives, and the relaxation keeps the starting symmetry unless such an order lowers it. All this is at 0 K, for perfectly ordered crystals, without zero-point energy, spin–orbit coupling, a Hubbard U or long-range dispersion forces. ABINIT's PAW files are the JTH set, which was made with PBE."}, "values": {"volume_Å3_per_atom": 18.73, "density_g_per_cm3": 4.12, "formation_energy_eV_per_atom": -0.62, "band_gap_eV": 3.3, "least_direct_gap_eV": 3.84, "magnetic_order": "none"}, "structure": {"cell": {"a": 6.839, "b": 4.16, "c": 7.901}, "sites": [["Ba", "4c", 0.2395, 0.25, 0.1137], ["H", "4c", 0.3549, 0.25, 0.429], ["H", "4c", 0.4713, 0.25, 0.8205]], "relaxed_in": "r²SCAN", "starting_structure": "a measured one from the Crystallography Open Database", "before_relaxation": {"space_group": "Pnma", "cell": {"a": 6.792, "b": 4.168, "c": 7.858}, "sites": [["Ba", "4c", 0.2397, 0.25, 0.1114], ["H", "4c", 0.354, 0.25, 0.4135], ["H", "4c", 0.457, 0.25, 0.826]]}}, "measured": ["Measured at an unlisted temperature: a = 6.792 Å, b = 4.168 Å and c = 7.858 Å (Zeitschrift für Kristallographie 209, 458, 1994; COD 8103886). The relaxed volume is 1.1% larger. In the measured cell, the relaxed fractional coordinates put every atom but H within 0.02 Å of its measured place, and every H within 0.13 Å. A measured place of H is often rough, above all where it was found with X-rays, which hardly see H and put it too near the atom that it is bonded to."], "notes_on_the_results": {"notes": ["Relaxed BaH₂: space group Pnma, 12 atoms in the primitive cell, 18.73 Å³ per atom, 4.12 g/cm³", "Neighbours: Ba has 9 H at 2.61 to 3.01 Å. H1 has 4 Ba (1 at 2.61, 2 at 2.62 and 1 at 2.65 Å). H2 has 5 Ba (1 at 2.81, 2 at 2.92 and 2 at 3.01 Å).", "Formation energy: −0.620 eV per atom, from bcc Ba (space group Im-3m) and H₂ molecules.", "Magnetism: no moments survive from a start with parallel spins.", "Band gap (r²SCAN): 3.30 eV, indirect, from a point near k = (0.2, 0, 0) to a point near k = (0.4, 0.33, 0). The least direct gap is 3.84 eV, at a point near k = (0, 0, 0.29). Here k is in the reciprocal axes of the conventional cell."]}, "run_times": {"this_calculation": ["ABINIT, r²SCAN single point, 2 runs (12 atoms): 1.7 min (24 k-points, spin-polarised, light settings) and 2.2 min (90 k-points) on 16 vCPUs (AMD EPYC).", "The learned potential PET-OMat, finite-difference Hessian to precondition DFT's relaxation (12 atoms): 11 s on 4 vCPUs (AMD EPYC).", "ABINIT, r²SCAN relaxation (12 atoms, 24 k-points, 3 steps): 3.1 min on 16 vCPUs (AMD EPYC).", "ABINIT, r²SCAN single point with band energies (12 atoms, 54 k-points, bands at 134 k-points): 3.7 min on 16 vCPUs (AMD EPYC).", "Together these used 2.8 vCPU-hours."]}}